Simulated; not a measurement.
{"formula": "Ti7P4", "space_group": "C2/m", "property": "surface energy and work function", "of": {"face": "(2 0 -1)", "termination": "half a plane of Ti, with P at 0.72 Å beneath it as cut"}, "method": {"name": "r²SCAN on a slab", "program": "dft", "known_error": "In our r²SCAN tests on four faces of Fe and Ni, work functions were 0.25 to 1.0 eV too low, and Fe's mean surface energy matched measurement; other magnets' are untested."}, "notes": ["The slab was started in the crystal's magnetic order, and no other was tried at the face.", "The surface stress is rough: in our test on one face of a metal, it went from 0.8 to 1.9 N/m with the mesh and the thickness.", "The cut leaves half of one plane on each side, and a face that ends in a whole plane can have very different values.", "The cut breaks 30.1 Ti–Ti (2.78 to 3.38 Å) and 21.5 Ti–P (2.41 to 2.82 Å) bonds per nm², for the two new faces together.", "The slab is bare and stoichiometric. A learned potential (PET-OMat) chose its cut and starting positions, from which r²SCAN relaxed it. A reconstruction may have been missed, and no other thickness was tried."], "caution": "The crystal's structure or ground state is in some doubt; see the notes after the results.", "structure": {"cell": {"a": 14.6, "b": 3.398, "c": 13.604, "beta": 104.76}, "sites": [["Ti", "2a", 0, 0, 0], ["Ti", "2d", 0, 0.5, 0.5], ["Ti", "4i", 0.0036, 0, 0.6631], ["Ti", "4i", 0.179, 0, 0.5416], ["Ti", "4i", 0.1964, 0, 0.3075], ["Ti", "4i", 0.2054, 0, 0.7941], ["Ti", "4i", 0.3396, 0, 0.0317], ["Ti", "4i", 0.4293, 0, 0.8301], ["P", "4i", 0.0616, 0, 0.8498], ["P", "4i", 0.1782, 0, 0.1097], ["P", "4i", 0.3697, 0, 0.3426], ["P", "4i", 0.3728, 0, 0.6042]], "relaxed_in": "r²SCAN", "starting_structure": "a calculated one from the Materials Project", "slab": {"atoms": 88, "thickness_A": 14.0, "surface_cell": {"a": 3.4, "b": 27.41, "gamma": 90.0}}}, "values": {"surface_energy_J_per_m2": 1.94, "work_function_eV": 3.6, "tensile_surface_stress_averaged_over_directions_N_per_m": 0.4, "outer_atoms_move_out_from_slab_middle_A": {"Ti": -0.15}}, "ground_state": {"method": "r²SCAN", "program": "dft", "energy_above_hull_meV_per_atom": 0, "magnetic_order": "ferromagnetic", "kind_of_order_is_decided_in_this_method": false}, "notes_on_the_results": {"notes": ["Another cut of this face gives 1.95 J/m², as the mean of its two sides.", "The remaining notes are on the crystal's structure and ground state.", "The magnetic order is undecided, since the lowest states are too close to rank with confidence. DFT often gives a metal weak moments that the real one lacks, so this one's may not be real."]}, "run_times": {"this_property": ["The learned potential PET-OMat, first guess at the structure, which DFT may not use (22 atoms): 14 s on 4 vCPUs (AMD EPYC).", "The learned potential PET-OMat, screening and relaxations of candidate slabs, 5 runs: from 58 s (at most 96 atoms, 1 face) to 5.0 min (at most 96 atoms, 12 faces) on 16 vCPUs (AMD EPYC), summing to 11 min.", "r²SCAN relaxation in a fixed cell, 4 runs (spin-polarised, cell with vacuum): from 91 s (22 atoms, 55 k-points, 4 steps) to 15 min (88 atoms, 22 k-points, 10 steps) on 16 vCPUs (AMD EPYC), summing to 25 min.", "r²SCAN single point, 12 runs (spin-polarised): from 2.1 min (22 atoms, 128 k-points, cell with vacuum) to 8.4 min (44 atoms, 320 k-points) on 16 vCPUs (AMD EPYC), summing to 62 min.", "Together these used 26 vCPU-hours.", "These runs were for 4 cuts of its faces together."]}}